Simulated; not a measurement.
{"formula": "YCu6Zn6", "space_group": "Immm", "property": "plasma frequency and Fermi velocity", "method": {"name": "r²SCAN", "program": "The DFT code and BoltzTraP2 26.3.1", "known_error": "In our tests on 28 metals, its plasma frequencies missed the measured ones by 13% in the median and were mostly too high, most of all in the magnets Fe and FeSn, at 1.7 and 2.6 times the measured."}, "notes": ["BoltzTraP2 interpolated the bands from 12189 irreducible k-points. The sums over the Fermi surface are at 300 K, without spin–orbit coupling. The plasma frequency is Drude's, unscreened. All electrons are taken to have one mean free path λ, which isn't calculated. Correlations that make electrons heavier are left out."], "structure": {"cell": {"a": 4.855, "b": 8.561, "c": 8.687}, "sites": [["Y", "2a", 0, 0, 0], ["Cu", "4h", 0, 0.2757, 0.5], ["Cu", "8k", 0.25, 0.25, 0.25], ["Zn", "4g", 0, 0.3484, 0], ["Zn", "4i", 0, 0, 0.352], ["Zn", "4j", 0.5, 0, 0.2093]], "relaxed_in": "r²SCAN", "starting_structure": "a calculated one from the Alexandria database"}, "values": {"plasma_frequency_eV": 4.62, "rms_fermi_velocity_1e5_m_per_s": 5.39, "resistivity_times_mean_free_path_1e-16_ohm_m2": 13.8, "lowest_plasma_frequency_eV": 4.46, "highest_plasma_frequency_eV": 4.76, "resistivity_times_mean_free_path_along_best_axis_1e-16_ohm_m2": 13.1, "resistivity_times_mean_free_path_along_worst_axis_1e-16_ohm_m2": 14.3}, "ground_state": {"method": "r²SCAN", "program": "dft", "energy_above_hull_meV_per_atom": 20, "magnetic_order": "none"}, "notes_on_the_results": {"notes": ["The plasma frequency is 4.76 eV along b, 4.63 along a and 4.46 along c, with a root mean square of 4.62. On their own k-mesh, these sums have 0.39 states per eV and atom at the Fermi level.", "The resistivity times λ is 13.1 × 10⁻¹⁶ Ω m² along b, 14.1 along a and 14.3 along c, with a harmonic mean of 13.8."]}, "run_times": {"this_property": ["r²SCAN single point with band energies, 28 runs (13 atoms, 256 k-points): from 14 s (bands at 89 k-points) to 56 s (bands at 902 k-points) on 16 vCPUs, summing to 15 min.", "BoltzTraP2, band interpolation and Boltzmann transport, 4 runs (13 atoms, 7 bands): from 6 s (89 irreducible k-points) to 18 s (1,408 irreducible k-points) on 4 vCPUs (AMD EPYC), summing to 42 s.", "BoltzTraP2, band interpolation and Boltzmann transport, 2 runs (13 atoms, 7 bands): 75 s (4,508 irreducible k-points) and 8.5 min (12,189 irreducible k-points) on 32 vCPUs.", "Together these used 9.3 vCPU-hours."]}}